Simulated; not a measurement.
{"material": "amorphous Al₂O₃", "defect": "P in place of O", "method": "These results are calculated by density functional theory, in the hybrid HSE06 unless a key names another functional. The film is modelled by 6 periodic cells, with no surface, which were chosen from 8 for a low energy and a wide gap. First the learned potential PET-MAD-S 1.6 quenched them from the melt at about 60 K/ps, with springs to keep hot anions from pairing. r²SCAN then aged each by keeping whichever of over 100 local disturbances lowered it, and r²SCAN+rVV10 relaxed it to zero stress. Plain r²SCAN then relaxed its atoms once more. Each site is a random O atom of a cell. The film only relaxes about the defect, and isn't melted or annealed with it, so an impurity that was there during growth may be bonded otherwise. Our plane-wave PAW DFT code relaxed each charge at fixed volume and spin, first in r²SCAN (500 eV) from distorted starts and from the neighbouring charges' structures, and then in HSE06 (450 eV) from the best of those, at the k-point (¼, ¼, ¼), with Γ too for the band edges. Spin–orbit coupling and zero-point motion are left out. Charged cells have Kumagai and Oba's correction, and vertical levels that of Gake et al., both in our own code, with the film's dielectric constants from perturbation theory in r²SCAN, at Γ in one to three of its cells.", "known_error": "In our tests, mostly on vacancies, H and main-group guests in oxides and nitrides, a site's thermodynamic level in HSE06 moved by 0.05 eV in VASP at the same structures (root mean square), by 0.2 in a cell four times as large, and by 0.2 with 60% more starts, which moved a mean of six sites by 0.1. Most hardly moved, and a few by 1 eV or more. Those starts moved HSE06's vertical levels by 0.4 eV, and formation energies in both HSE06 and r²SCAN by 0.2, apart from two sites in Si₃N₄. Where we compared them, HSE06's gaps of such cells lay from about 1.5 eV under measured ones (SiO₂ and AlN) to about 1 over (Nb₂O₅), so whether a level near an edge is in a real film's gap isn't settled.", "check_against_measurements": "In HSE06, eleven vertical levels in amorphous oxides were 0.9 eV from measured absorption, photoemission and detrapping energies (root mean square), which misses our bar of 0.6, though an absorption also has the attraction that these leave out. The error in a change was 1.2 eV, against 2.1 for predicting none. HSE06's thermodynamic levels in two silicate glasses failed against redox potentials in melts: under 80% of pairs were in order, and changes were worse than predicting none. A melt compensates each charge and these cells don't, and the errors follow the defect's charge, by about 1 eV for each unit.", "definitions": "A level is the Fermi level at which two relaxed charges are equal in energy, whatever barrier lies between them. A vertical level keeps the atoms of its first charge, and has no attraction between electron and hole. Each method's edges are its own highest filled and lowest empty levels of the same cell with nothing added. They can be tail states, and they and the film's own traps can lie on the miscoordinated atoms that a fast quench leaves. U is the level at which a charge gains an electron less that at which it loses one. It is given only at sites where every carrier is on or beside the defect, so its mean needn't be the difference of the mean levels. A carrier counts as spread if under about half of it lies in a sphere of 15 atoms' volume. So small a cell can't hold a shallow, hydrogen-like state. A state with no unpaired electron is spin-restricted. Each method has its own state of each charge, which is the lowest that it found, except that one with a spread carrier has to be 0.7 eV lower to count, and one with a carrier trapped elsewhere 0.5 eV. Charges that weren't tried can be lower, as the film itself can trap further carriers. A bond is any contact within 0.45 Å of the covalent radii's sum that no third atom bridges at over 80°. Formation energies have the Fermi level at the method's own valence edge, and exchange atoms with black P and O₂ molecules. They leave out what the glass itself gained, where undoing the defect shows a gain. An atom's spin or share is that in its Voronoi cell.", "charges_tried": ["+1", "0", "−1"], "site": "4 of 6", "place_angstrom": [2.95, 3.34, 10.73], "bonds_of_the_O_that_was_there_in_r2scan": "Al at 1.72, Al at 1.74 Å", "the_host_cells_atoms_by_number_of_bonds_in_r2scan": {"Al": {"4": 21, "5": 19, "6": 4}, "O": {"2": 3, "3": 55, "4": 8}}, "structure_before_relaxing_made_from_the_r2scan_host": {"lattice_angstrom": [[10.424, -0.027, -0.093], [-0.027, 10.313, 0.183], [-0.093, 0.183, 10.787]], "positions_angstrom": {"Al1": [9.85, 7.89, 7.23], "Al2": [8.38, 10.27, 3.46], "Al3": [8.18, 6.14, 5.24], "Al4": [0.93, 5.05, 7.98], "Al5": [5.69, 5.9, 3.45], "Al6": [1.79, 2.8, 6.66], "Al7": [2.08, 7.62, 9.2], "Al8": [0.08, 8.21, 1.06], "Al9": [9.79, 3.28, 1.02], "Al10": [8.71, 2.98, 4.95], "Al11": [10.12, 2.55, 9.22], "Al12": [8.47, 6.77, 2.45], "Al13": [10.08, 0.54, 0.66], "Al14": [3.24, 4.98, 10.33], "Al15": [7.33, 9.26, 1.21], "Al16": [2.07, 2.69, 1.3], "Al17": [3.7, 8.1, 3.71], "Al18": [0.57, 10.31, 8.27], "Al19": [4.55, 8.71, 7.82], "Al20": [1.11, 3.77, 4.0], "Al21": [7.0, 4.53, 1.14], "Al22": [7.27, 2.22, 7.83], "Al23": [0.56, 6.94, 4.16], "Al24": [3.09, 0.66, 7.78], "Al25": [1.94, 8.87, 6.0], "Al26": [5.42, 0.74, 9.89], "Al27": [2.8, 9.81, 0.2], "Al28": [8.32, 0.25, 6.35], "Al29": [4.83, 7.76, 10.85], "Al30": [5.78, 5.76, 9.36], "Al31": [1.36, 9.85, 2.83], "Al32": [8.49, 5.01, 8.98], "Al33": [4.83, 2.98, 2.82], "Al34": [5.96, 4.3, 5.68], "Al35": [7.58, 2.14, 2.01], "Al36": [8.29, 9.9, 9.42], "Al37": [4.92, 10.07, 2.38], "Al38": [0.58, 5.84, 0.12], "Al39": [6.44, 8.54, 5.09], "Al40": [7.16, 7.53, 7.83], "Al41": [3.32, 6.19, 6.44], "Al42": [2.79, 5.4, 2.52], "Al43": [4.75, 3.17, 8.2], "Al44": [2.83, 1.24, 3.98], "O45": [5.56, 4.17, 3.92], "O46": [1.97, 10.01, 4.57], "O47": [4.52, 1.31, 3.33], "O48": [7.72, 4.46, 5.35], "O49": [6.88, 5.97, 2.14], "O50": [10.33, 3.52, 5.09], "O51": [4.58, 10.24, 8.76], "O52": [5.96, 8.41, 6.79], "O53": [3.22, 9.2, 2.4], "O54": [8.24, 1.85, 3.64], "O55": [3.39, 2.39, 7.51], "O56": [9.81, 0.73, 9.14], "O57": [4.82, 5.53, 5.99], "O58": [9.09, 9.28, 0.43], "O59": [5.7, 8.5, 1.32], "O60": [8.51, 8.28, 8.72], "O61": [3.24, 8.37, 10.4], "O62": [0.69, 3.5, 2.28], "O63": [7.19, 5.14, 10.3], "O64": [3.4, 7.29, 7.88], "O65": [0.7, 7.7, 10.39], "O66": [8.33, 1.98, 6.3], "O67": [3.35, 9.64, 6.79], "O68": [8.52, 3.22, 8.68], "O69": [0.81, 8.07, 2.81], "O70": [9.85, 5.92, 7.98], "O71": [3.28, 3.71, 2.51], "O72": [7.43, 0.41, 7.87], "O73": [9.67, 6.57, 1.18], "O74": [8.33, 7.39, 6.39], "O75": [7.07, 5.76, 8.03], "O76": [0.75, 3.31, 8.11], "O77": [4.43, 4.73, 8.86], "O78": [4.77, 5.8, 0.14], "O79": [2.07, 4.93, 6.65], "O80": [6.86, 10.19, 10.44], "O81": [9.73, 9.74, 6.96], "O82": [2.08, 0.24, 9.22], "O83": [9.32, 6.28, 3.92], "O84": [8.41, 3.87, 1.92], "O85": [2.13, 5.55, 0.95], "O86": [8.74, 1.76, 0.73], "O87": [8.11, 8.49, 2.66], "O88": [1.13, 9.77, 0.95], "O89": [5.97, 3.09, 6.9], "O90": [7.7, 9.79, 5.05], "O91": [1.84, 5.76, 9.33], "O92": [1.09, 8.53, 7.98], "O93": [2.3, 2.68, 4.87], "O94": [6.9, 0.36, 2.12], "O95": [0.58, 2.12, 0.19], "O96": [2.08, 1.26, 2.37], "O97": [9.89, 4.59, 10.34], "O98": [0.5, 7.74, 5.73], "O99": [5.18, 9.02, 3.98], "O100": [2.96, 7.53, 5.2], "O101": [1.43, 1.04, 6.93], "O102": [5.89, 2.27, 9.2], "O103": [5.72, 7.63, 9.23], "O104": [1.58, 5.5, 3.81], "O105": [10.02, 0.15, 2.51], "O106": [4.37, 0.39, 0.47], "O107": [6.69, 6.85, 4.54], "O108": [6.06, 3.04, 1.57], "O109": [4.11, 6.49, 2.99], "P110": [2.95, 3.34, 10.73]}}, "gap_in_hse06_ev": 5.44, "gap_in_r2scan_ev": 4.34, "levels": [{"charges": "+1/0", "above_valence_edge_in_hse06_ev": 2.32, "below_conduction_edge_in_hse06_ev": 3.12, "above_valence_edge_in_r2scan_ev": 1.32}, {"charges": "0/−1", "above_valence_edge_in_hse06_ev": 3.66, "below_conduction_edge_in_hse06_ev": 1.78, "above_valence_edge_in_r2scan_ev": 2.88}], "vertical_levels": [{"from_charge": "+1", "to_charge": "0", "above_valence_edge_in_hse06_ev": 5.48, "below_conduction_edge_in_hse06_ev": -0.04, "notes_on_hse06": ["Here it lies within the conduction band."]}, {"from_charge": "0", "to_charge": "+1", "above_valence_edge_in_hse06_ev": 0.65, "below_conduction_edge_in_hse06_ev": 4.79}, {"from_charge": "0", "to_charge": "−1", "above_valence_edge_in_hse06_ev": 4.77, "below_conduction_edge_in_hse06_ev": 0.67}, {"from_charge": "−1", "to_charge": "0", "above_valence_edge_in_hse06_ev": 1.84, "below_conduction_edge_in_hse06_ev": 3.6}], "u_by_charge_in_hse06_ev": {"0": 1.34}, "states_in_hse06": [{"charge": "+1", "unpaired_electrons": 0, "carriers": "on or beside the defect", "lowest_of_the_charges_tried_at_fermi_levels": "below 2.32 eV", "formation_energy_in_r2scan_ev": 4.89, "correction_included_in_hse06_ev": 0.37, "bonds_of_the_added_P": "O at 1.82, Al at 2.20, Al at 2.47 Å", "new_bonds_between_anions": ["O95–P110 at 1.83 Å"], "other_minima": [{"uncorrected_energy_over_this_in_hse06_ev": 0.56, "unpaired_electrons": 2}], "unpaired_electrons_tried_in_either_method": [0, 2], "starts": {"HSE06": 2, "r²SCAN": 13}, "largest_force_ev_per_angstrom": 0.027, "relaxed_positions_of_atoms_that_moved_over_0.15_angstrom": {"Al9": [9.9, 3.38, 0.92], "Al11": [10.01, 2.5, 9.0], "Al14": [3.11, 5.07, 10.26], "Al16": [2.25, 2.65, 1.73], "Al33": [4.96, 2.94, 2.94], "Al35": [7.73, 2.15, 2.02], "Al44": [2.86, 1.15, 4.18], "O71": [3.45, 3.76, 2.46], "O82": [2.01, 0.03, 9.12], "O86": [8.96, 1.82, 0.71], "O95": [0.69, 2.32, -0.16], "O96": [2.06, 1.21, 2.61], "O97": [9.83, 4.74, 10.31], "P110": [2.39, 2.72, 10.33]}}, {"charge": "0", "unpaired_electrons": 1, "carriers": "on or beside the defect", "lowest_of_the_charges_tried_at_fermi_levels": "above 2.32 eV and below 3.66 eV", "formation_energy_in_r2scan_ev": 6.21, "bonds_of_the_added_P": "Al at 2.28, Al at 2.29, Al at 2.59 Å", "atoms_with_most_spin": [{"atom": "P110", "spin": 0.77}], "unpaired_electrons_tried_in_either_method": [1], "starts": {"HSE06": 1, "r²SCAN": 14}, "largest_force_ev_per_angstrom": 0.013, "relaxed_positions_of_atoms_that_moved_over_0.15_angstrom": {"Al14": [3.26, 5.12, 10.22], "Al16": [1.97, 2.62, 1.45], "O57": [4.85, 5.58, 5.84], "O77": [4.48, 4.85, 8.7], "O96": [2.0, 1.22, 2.49], "P110": [3.23, 2.83, 10.4]}}, {"charge": "−1", "unpaired_electrons": 0, "lowest_of_the_charges_tried_at_fermi_levels": "above 3.66 eV", "formation_energy_in_r2scan_ev": 9.09, "correction_included_in_hse06_ev": 0.08, "bonds_of_the_added_P": "Al at 2.23, Al at 2.24, Al at 2.65 Å", "unpaired_electrons_tried_in_either_method": [0], "starts": {"HSE06": 1, "r²SCAN": 8}, "largest_force_ev_per_angstrom": 0.032, "relaxed_positions_of_atoms_that_moved_over_0.15_angstrom": {"Al16": [1.93, 2.62, 1.42], "Al33": [4.63, 2.93, 2.45], "Al34": [5.85, 4.12, 5.54], "O45": [5.44, 4.04, 3.77], "O57": [4.83, 5.49, 5.77], "O71": [3.03, 3.72, 2.72], "O77": [4.49, 4.85, 8.71], "O96": [1.93, 1.24, 2.51], "O106": [4.42, 0.17, 0.49], "P110": [3.55, 2.92, 10.78]}}]}